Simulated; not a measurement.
{"material": "amorphous Al₀.₉Si₀.₁O₁.₅₅ on GaAs", "family": "amorphous insulators on silicon, germanium and other cubic channels", "design": {"channel": "GaAs", "host": "Al", "guest": "Si", "share": 0.1, "nitrogen": 0}, "what": "one cell of amorphous Al₀.₉Si₀.₁O₁.₅₅", "formula": "Al44O76Si5", "method": "Quenched from the melt with the learned potential PET-MAD, which also gave the vibrations, and relaxed with its cell in r²SCAN (our DFT code). The gap with vibrations is from one snapshot, so its difference from the gap at rest is noisy. A gap is at Γ. It passes over one filled level for every 20 anions, and up to as many empty ones that are spread over fewer than ten atoms. Our DFT code is version 0.2.0, and VASP is version 6.6.1, in our patched build r10. PET-MAD gives forces in two ways, as the gradient of its energy and by a quicker direct prediction, which needn't agree with it. This cell was quenched with the gradient, and the glasses in the method's own check against measurements with the direct forces. The optical permittivity is from r²SCAN in VASP.", "check_against_measurements": {"summary": "This method failed its check, against internal photoemission from one group on 12 channels and photoemission from seven groups on silicon. Between channels, a change in the insulator's conduction edge over the channel's valence edge was 0.68 eV off (root mean square), where 0.5 was allowed and predicting no change gives 0.70. A change of insulator was 0.69 eV off for electrons, against 0.64, and 0.87 for holes, against 0.92. Without silica, both were about twice as far off as predicting no change. Against internal photoemission, the conduction edges of insulators other than silica lay 0.5 eV too low on silicon, on average, and 0.5 eV too high on germanium. Barriers for holes were 0.7 eV too high on average, and Al₂O₃'s and HfO₂'s on silicon 0.9 to 2.3 eV too high. Nine of the alloy channels weren't compared, SiGe among them. The channel's gap, which the barrier for electrons subtracts, is unchecked, as are the density, the permittivity and the bonds.", "properties": {}}, "caveats": ["By our own rule, a cell is partly crystallised if its cations' strongest Bragg peak is over half a perfect crystal's. Glassy ones have 0.15 to 0.4 of it, and some lie between.", "The hybrid's gaps of these glasses can miss those of real films by about 2 eV either way. Silica's is 9.9 eV against a measured 8.9 (Afanas'ev and Stesmans, 2000)."], "quench_ps": 13.8, "partly_crystallised": false, "density_g_cm3": 2.668, "optical_permittivity_zz": 2.455, "gap_ev": {"r2scan": 4.588, "hse06": 5.644, "dielectric_dependent_pbe0": 7.986, "dielectric_dependent_pbe0_with_vibrations": 7.636}, "cations": {"Al": {"anions_around": 4.432, "median_bond_angstrom": 1.804}, "Si": {"anions_around": 4.0, "median_bond_angstrom": 1.631}}, "largest_force_left_ev_angstrom": 0.034, "structure_from_learned_potential": {"lattice_angstrom": [[11.651, 0.0, 0.0], [0.0, 11.651, 0.0], [0.0, 0.0, 11.651]], "sites_fractional": [["Al", 0.1617, 0.4565, 0.9422], ["O", 0.6353, 0.7521, 0.6749], ["O", 0.5681, 0.0358, 0.9899], ["O", 0.8139, 0.1001, 0.9703], ["Al", 0.102, 0.0216, 0.8062], ["Al", 0.0259, 0.2986, 0.8488], ["O", 0.7762, 0.8675, 0.513], ["Al", 0.609, 0.8928, 0.9716], ["Al", 0.3144, 0.5999, 0.7101], ["Al", 0.8535, 0.1269, 0.3887], ["Al", 0.3159, 0.4545, 0.4802], ["O", 0.6144, 0.5223, 0.6259], ["O", 0.6588, 0.2951, 0.5736], ["O", 0.9837, 0.6408, 0.3914], ["O", 0.1192, 0.2909, 0.5379], ["Al", 0.7143, 0.8967, 0.2221], ["Al", 0.446, 0.0719, 0.0812], ["O", 0.0096, 0.5078, 0.5656], ["Al", 0.8639, 0.9606, 0.9269], ["Al", 0.1038, 0.4177, 0.648], ["O", 0.0044, 0.7062, 0.1487], ["Al", 0.1689, 0.2513, 0.3942], ["O", 0.051, 0.1442, 0.1036], ["O", 0.2093, 0.7858, 0.0349], ["O", 0.1398, 0.9345, 0.1736], ["O", 0.6293, 0.9218, 0.3418], ["O", 0.2436, 0.4884, 0.6194], ["Si", 0.6742, 0.947, 0.4691], ["O", 0.4417, 0.5633, 0.7977], ["O", 0.1534, 0.8898, 0.7478], ["O", 0.1193, 0.4133, 0.8032], ["O", 0.2742, 0.5491, 0.9608], ["O", 0.8217, 0.4516, 0.3884], ["Al", 0.0395, 0.2967, 0.1397], ["O", 0.1235, 0.3255, 0.009], ["O", 0.8278, 0.813, 0.2583], ["O", 0.7609, 0.2297, 0.3353], ["O", 0.033, 0.775, 0.914], ["O", 0.8907, 0.2775, 0.1448], ["Al", 0.0021, 0.8205, 0.7701], ["Al", 0.2524, 0.9325, 0.0665], ["O", 0.5413, 0.8012, 0.8772], ["O", 0.6084, 0.3559, 0.7894], ["Al", 0.8884, 0.5463, 0.4725], ["Al", 0.5817, 0.4994, 0.7693], ["Al", 0.3768, 0.5281, 0.0716], ["Si", 0.6311, 0.2471, 0.7048], ["Al", 0.8117, 0.3797, 0.0664], ["Al", 0.501, 0.8199, 0.626], ["Al", 0.2725, 0.8411, 0.6664], ["O", 0.6473, 0.6078, 0.8615], ["O", 0.6023, 0.5653, 0.4196], ["O", 0.1015, 0.1676, 0.8602], ["O", 0.175, 0.7035, 0.53], ["O", 0.8002, 0.644, 0.5441], ["O", 0.4397, 0.3829, 0.5512], ["Al", 0.6473, 0.6505, 0.5518], ["O", 0.8626, 0.5229, 0.0676], ["O", 0.9389, 0.1671, 0.5008], ["Al", 0.9076, 0.082, 0.1297], ["Al", 0.6729, 0.1234, 0.0648], ["O", 0.7304, 0.0762, 0.4673], ["O", 0.9847, 0.2927, 0.698], ["O", 0.1637, 0.9908, 0.9509], ["O", 0.2047, 0.6698, 0.7834], ["Al", 0.9553, 0.7555, 0.2931], ["Al", 0.5809, 0.4271, 0.5082], ["O", 0.5724, 0.9496, 0.5657], ["Al", 0.0554, 0.8385, 0.0558], ["Al", 0.8439, 0.7764, 0.605], ["O", 0.299, 0.498, 0.1909], ["O", 0.7451, 0.1843, 0.7544], ["O", 0.3815, 0.5781, 0.4342], ["O", 0.5391, 0.1855, 0.1337], ["Si", 0.022, 0.2038, 0.5992], ["O", 0.3058, 0.308, 0.4079], ["Al", 0.0812, 0.9961, 0.2984], ["O", 0.3988, 0.9337, 0.6737], ["Al", 0.4045, 0.2443, 0.5003], ["Al", 0.1778, 0.4543, 0.2538], ["O", 0.9893, 0.8164, 0.6107], ["Si", 0.489, 0.6498, 0.3942], ["Si", 0.9868, 0.5733, 0.0939], ["O", 0.158, 0.0962, 0.397], ["O", 0.9442, 0.0639, 0.2835], ["Al", 0.468, 0.0582, 0.6084], ["O", 0.3019, 0.1068, 0.0607], ["Al", 0.7853, 0.227, 0.8869], ["Al", 0.7264, 0.3754, 0.3091], ["O", 0.4015, 0.9176, 0.1112], ["Al", 0.0968, 0.8249, 0.5058], ["O", 0.5258, 0.1588, 0.7024], ["Al", 0.1615, 0.1392, 0.0011], ["O", 0.6916, 0.2709, 0.0024], ["O", 0.376, 0.7279, 0.6543], ["O", 0.0968, 0.0931, 0.646], ["O", 0.5928, 0.3455, 0.3786], ["Al", 0.1057, 0.5894, 0.4759], ["O", 0.0653, 0.5702, 0.9773], ["O", 0.8504, 0.7551, 0.7555], ["Al", 0.6445, 0.2086, 0.441], ["O", 0.4522, 0.6646, 0.0459], ["O", 0.6894, 0.4007, 0.1653], ["O", 0.5322, 0.7428, 0.4925], ["O", 0.0483, 0.4782, 0.1771], ["Al", 0.168, 0.685, 0.9268], ["O", 0.1794, 0.4862, 0.3997], ["O", 0.2159, 0.9133, 0.5355], ["O", 0.4735, 0.7123, 0.2742], ["Al", 0.4772, 0.7811, 0.1457], ["O", 0.7433, 0.8724, 0.907], ["O", 0.7522, 0.0391, 0.1637], ["Al", 0.5726, 0.3328, 0.093], ["O", 0.9383, 0.9403, 0.058], ["O", 0.6162, 0.8394, 0.1146], ["O", 0.1291, 0.3045, 0.2623], ["O", 0.4744, 0.4222, 0.0375], ["Al", 0.5046, 0.6587, 0.9033], ["O", 0.0444, 0.8629, 0.3682], ["Al", 0.7058, 0.7475, 0.8116], ["Al", 0.206, 0.0591, 0.5415], ["O", 0.3283, 0.1344, 0.5758], ["O", 0.8921, 0.3274, 0.917], ["O", 0.9572, 0.9676, 0.8105], ["O", 0.5097, 0.1441, 0.4687]]}, "structure_after_r2scan": {"lattice_angstrom": [[11.696, -0.077, -0.115], [-0.077, 11.635, -0.059], [-0.115, -0.059, 11.636]], "sites_fractional": [["Al", 0.162, 0.4584, 0.9425], ["O", 0.6367, 0.7561, 0.6785], ["O", 0.5673, 0.0329, 0.9873], ["O", 0.8113, 0.0953, 0.9656], ["Al", 0.1009, 0.0196, 0.8067], ["Al", 0.0304, 0.2953, 0.8541], ["O", 0.7766, 0.8737, 0.518], ["Al", 0.605, 0.8892, 0.9679], ["Al", 0.3109, 0.6036, 0.7123], ["Al", 0.8513, 0.1278, 0.3864], ["Al", 0.3149, 0.456, 0.4824], ["O", 0.6149, 0.5263, 0.6268], ["O", 0.6588, 0.3003, 0.5716], ["O", 0.982, 0.6419, 0.3921], ["O", 0.1165, 0.2915, 0.5408], ["Al", 0.7159, 0.8963, 0.2211], ["Al", 0.4492, 0.0682, 0.0806], ["O", 0.0092, 0.5084, 0.5661], ["Al", 0.8622, 0.9561, 0.9237], ["Al", 0.1039, 0.4186, 0.6496], ["O", 0.0039, 0.7051, 0.1492], ["Al", 0.1642, 0.2532, 0.396], ["O", 0.0518, 0.1437, 0.1036], ["O", 0.2125, 0.7852, 0.0395], ["O", 0.1426, 0.9371, 0.1774], ["O", 0.6319, 0.92, 0.3406], ["O", 0.2432, 0.4893, 0.6199], ["Si", 0.6743, 0.9491, 0.4695], ["O", 0.4399, 0.5641, 0.7969], ["O", 0.159, 0.8912, 0.7507], ["O", 0.1206, 0.4119, 0.8032], ["O", 0.276, 0.5494, 0.964], ["O", 0.8186, 0.455, 0.3893], ["Al", 0.0389, 0.2962, 0.1372], ["O", 0.1174, 0.3288, 0.0067], ["O", 0.8266, 0.8111, 0.259], ["O", 0.7602, 0.2322, 0.3353], ["O", 0.036, 0.7737, 0.9134], ["O", 0.8905, 0.2698, 0.1427], ["Al", 0.0086, 0.8163, 0.7694], ["Al", 0.257, 0.9305, 0.0746], ["O", 0.5175, 0.8072, 0.8804], ["O", 0.61, 0.361, 0.7882], ["Al", 0.8871, 0.55, 0.474], ["Al", 0.5784, 0.503, 0.7686], ["Al", 0.3798, 0.524, 0.0734], ["Si", 0.6313, 0.2527, 0.7022], ["Al", 0.8137, 0.3748, 0.0649], ["Al", 0.5018, 0.8231, 0.6305], ["Al", 0.276, 0.8488, 0.6662], ["O", 0.6444, 0.6141, 0.8627], ["O", 0.5992, 0.5684, 0.4203], ["O", 0.1067, 0.1629, 0.8642], ["O", 0.1754, 0.7035, 0.5278], ["O", 0.799, 0.6481, 0.5434], ["O", 0.4411, 0.3858, 0.5498], ["Al", 0.6467, 0.6543, 0.5532], ["O", 0.8652, 0.5179, 0.0658], ["O", 0.9383, 0.1639, 0.501], ["Al", 0.9068, 0.0842, 0.1285], ["Al", 0.6736, 0.121, 0.0614], ["O", 0.7283, 0.0798, 0.4656], ["O", 0.9842, 0.286, 0.7027], ["O", 0.1518, 0.98, 0.9604], ["O", 0.2, 0.6651, 0.7868], ["Al", 0.9548, 0.7541, 0.2898], ["Al", 0.5811, 0.4303, 0.5065], ["O", 0.5729, 0.9524, 0.5643], ["Al", 0.0612, 0.8505, 0.0487], ["Al", 0.8477, 0.7803, 0.6034], ["O", 0.3019, 0.4911, 0.1909], ["O", 0.7428, 0.1864, 0.7503], ["O", 0.3787, 0.5796, 0.4342], ["O", 0.5424, 0.1837, 0.1313], ["Si", 0.0215, 0.2017, 0.6012], ["O", 0.3017, 0.3091, 0.4107], ["Al", 0.0787, 0.9967, 0.2994], ["O", 0.4025, 0.9389, 0.6724], ["Al", 0.4042, 0.246, 0.4994], ["Al", 0.1801, 0.4525, 0.2533], ["O", 0.9933, 0.8165, 0.6098], ["Si", 0.4862, 0.6516, 0.3959], ["Si", 0.9886, 0.5727, 0.0942], ["O", 0.1545, 0.098, 0.3987], ["O", 0.9428, 0.0647, 0.2829], ["Al", 0.4694, 0.0608, 0.6037], ["O", 0.3039, 0.098, 0.0582], ["Al", 0.7867, 0.223, 0.8843], ["Al", 0.7248, 0.3765, 0.308], ["O", 0.406, 0.9174, 0.1181], ["Al", 0.0979, 0.8238, 0.5037], ["O", 0.5242, 0.1658, 0.6973], ["Al", 0.1613, 0.129, 0.0055], ["O", 0.6925, 0.2677, 0.9982], ["O", 0.3737, 0.7326, 0.6598], ["O", 0.098, 0.0922, 0.6468], ["O", 0.5922, 0.3477, 0.376], ["Al", 0.1045, 0.588, 0.4748], ["O", 0.0665, 0.5701, 0.9787], ["O", 0.8567, 0.7512, 0.7532], ["Al", 0.6436, 0.2112, 0.4387], ["O", 0.4572, 0.6597, 0.0496], ["O", 0.6928, 0.3981, 0.1625], ["O", 0.5296, 0.7441, 0.4971], ["O", 0.0497, 0.477, 0.1774], ["Al", 0.1686, 0.6846, 0.9306], ["O", 0.1778, 0.4856, 0.3995], ["O", 0.2156, 0.9152, 0.5361], ["O", 0.472, 0.7148, 0.2766], ["Al", 0.4803, 0.7799, 0.1468], ["O", 0.7387, 0.8667, 0.9032], ["O", 0.7525, 0.0387, 0.1618], ["Al", 0.5751, 0.3301, 0.089], ["O", 0.9362, 0.9405, 0.0564], ["O", 0.618, 0.8376, 0.1118], ["O", 0.1283, 0.3032, 0.2616], ["O", 0.4753, 0.4185, 0.0368], ["Al", 0.501, 0.6623, 0.9042], ["O", 0.0431, 0.8633, 0.3674], ["Al", 0.7167, 0.7415, 0.8085], ["Al", 0.2049, 0.0611, 0.5418], ["O", 0.3295, 0.1354, 0.5731], ["O", 0.8946, 0.3222, 0.9178], ["O", 0.9574, 0.9627, 0.8094], ["O", 0.5083, 0.1469, 0.4647]]}, "run_times": ["r²SCAN and HSE06 on the channel's crystal in our DFT code (8 atoms): 46 s on 16 vCPUs (Intel Xeon).", "melt and quench of the insulator on the channel with PET-MAD, 10 runs (253 atoms): 707 to 1,583 s each on 16 vCPUs (Intel Xeon).", "r²SCAN relaxation of the stack in our DFT code, 10 runs (253 atoms): 194 to 697 s each on 16 vCPUs (Intel Xeon).", "melt, quench and vibrations of the glass with PET-MAD, on its energy's gradient, 6 runs (125 atoms): 4,463 to 4,611 s each on 4 vCPUs (AMD EPYC).", "r²SCAN relaxation of the glass in our DFT code, 6 runs (125 atoms): 143 to 1,448 s each on 16 vCPUs (AMD EPYC, Intel Xeon).", "levels of the glass in our DFT code, once with HSE06 and twice with dielectric-dependent PBE0, 6 runs (125 atoms): 157 to 767 s each on 16 vCPUs (AMD EPYC, Intel Xeon)."]}